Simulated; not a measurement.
{"step": "Al–O + HF → Al–F + H–O", "site": "one of the stack's own Al–O bonds", "place": "1.0 Å into the amorphous Al₂O₃ from interface 1, the upper As-terminated (001) face of In₀.₅Ga₀.₅As under Al₂O₃", "stack": "Al₂O₃ on As-terminated In₀.₅Ga₀.₅As(001)", "series": ["the reactions of one bond (at Al171–O246, one of the stack's own Al–O bonds) in a stack of Al₂O₃ on As-terminated In₀.₅Ga₀.₅As(001), by the reagent"], "model": "The clean cell has 247 atoms and is 11.8 × 11.7 Å in the plane. It repeats 20 Å of In₀.₅Ga₀.₅As and 12 Å of amorphous Al₂O₃, with no vacuum. The cell is a periodic stack of 20 Å of In₀.₅Ga₀.₅As(001), at its own r²SCAN lattice in the plane, and 12 Å of amorphous Al₂O₃, of about 3.2 g/cm³. The alloy is ordered, with In and Ga in alternate planes that are normal to the interface. The channel's two faces have 13 As–Al and 4 As–H bonds, and 4 As–As between their own atoms. The film has just enough oxygen to close every shell. The learned potentials NEP89 and PET-MAD melted the film and cooled it over about 110 ps, with restraints that kept the faces' chosen bonds, the layers and a small dipole, and kept it from crystallising. It was chosen from several such quenches for a clean gap and a weak field in the channel, in r²SCAN. r²SCAN made and undid 12 defects in it, to let it settle, and relaxed its atoms and its period. A real interface has many local structures, and this is only one model. Its faces' As was allowed to bond to the film's metal but not to O, which sets a large dipole. Seven As atoms there are threefold. In HSE06 the film's bands, and probably its defects' levels with them, lie 1.7 eV lower against the channel than on a cation-terminated (001) face, and the barrier for electrons is 1.1 eV in place of 2.8. Measured barriers are nearer the latter.", "method": "Plane-wave PAW DFT in our DFT code, with waves that fade out about a cutoff of 510 eV and end at 561, the one k-point (¼, ¼, ¼) and 0.01 eV of Gaussian smearing. A model of springs sketched routes for this step, with its possible partners and the sides from which they meet. PET-MAD and another learned potential followed those, and proposed 2 routes. The meta-GGA r²SCAN took a single point at each one's top, and relaxed the ends of each, with all atoms free in a fixed lattice. It ran a climbing-image nudged elastic band of five inner images on 1 of them. The screened hybrid HSE06 then relaxed that route's ends and band again. The values in the double range-separated hybrid HISS are single points on HSE06's structures. The values in r²SCAN+rVV10 and the GGA RPBE are single points on r²SCAN's structures. The periodic images of each stage's fitted dipole are removed by this study's own model of layered dielectrics. Every functional's start, top and end were solved with a search for lower electronic states. This is one step at one site of one model, and another mechanism can be lower. The energies have no vibrations, tunnelling or temperature.", "known_errors": "Against 10 measured activation energies of H₂'s reaction with dangling bonds and of the H's loss, with zero-point terms, HSE06 was 0.35 eV off on average (16% of their size). That missed our marks, but beat predicting no change between like cases. The others' mean misses were: HISS 0.36 eV (17%), r²SCAN 0.39 eV (18%). At the Si and Ge of a channel, its barriers counted from H₂ in the gas were on average 0.33 eV too low (21%), and its energies to free an H atom 0.48 eV too high (18%). Some of the measured barriers count from H₂ dissolved in the oxide, which could move that first error by 0.1 eV (6%) either way. Those are all in Si, SiGe, SiC or SiO₂, and no other material's, passivant's or step's energy was checked. In 162 cases drawn at random, a wider search from another seed found a top over 0.1 eV lower in r²SCAN for 11, by up to 1.05 eV (65% of its barrier). In 124 cases, VASP's r²SCAN barrier on the same structures differed by 0.01 eV on average (0.9%).", "notes": ["In HSE06 and r²SCAN no part of the molecule ends on the bond's own Al171."], "conventions": "The reaction energy is the end's less the start's. Each is this route's own local minimum, with the reactants or the products side by side, and their lowest form can lie well under it. Atoms keep their numbers in the clean stack, but for added ones and the site's own H, which follow those, and z runs across the layers. Each near atom is given in one periodic image, so a bond may cross the cell's edge. An IAO charge is an atom's charge in our DFT code's intrinsic atomic orbitals.", "bonds_in_HSE06": {"broken": ["Al171–O246", "F248–H249"], "formed": ["Al180–F248", "O246–H249"]}, "barrier_eV": {"HSE06": 1.12, "HISS": 1.16, "r²SCAN": 1.1, "r²SCAN+rVV10": 1.09, "RPBE": 1.19}, "reverse_barrier_eV": {"HSE06": 0.8, "HISS": 0.85, "r²SCAN": 0.83, "r²SCAN+rVV10": 0.83, "RPBE": 0.83}, "reaction_energy_eV": {"HSE06": 0.32, "HISS": 0.31, "r²SCAN": 0.27, "r²SCAN+rVV10": 0.26, "RPBE": 0.36}, "eV over the neutral site alone and HF in the gas": {"start": {"HSE06": -0.07, "HISS": -0.11, "r²SCAN": -0.28, "r²SCAN+rVV10": -0.44, "RPBE": 0.27}, "top": {"HSE06": 1.05, "HISS": 1.05, "r²SCAN": 0.82, "r²SCAN+rVV10": 0.65, "RPBE": 1.46}, "end": {"HSE06": 0.25, "HISS": 0.2, "r²SCAN": -0.01, "r²SCAN+rVV10": -0.19, "RPBE": 0.63}}, "agreement_of_the_functionals": {"spread_of_the_barrier": "0.10 eV, or 9% of HSE06's barrier", "all_give_the_reaction_energy_one_sign": true}, "paths": {"HSE06": {"distance_along_it_angstrom": [0.0, 0.81, 1.75, 2.79, 3.7, 4.38, 5.04], "uncorrected_energy_eV": [0.0, 0.1, 0.36, 0.74, 1.12, 0.5, 0.32], "lengths_angstrom": {"Al171–O246": [1.94, 1.94, 1.94, 1.96, 2.07, 2.23, 2.45], "Al171–F248": [3.93, 3.66, 3.26, 2.94, 2.82, 2.87, 2.94], "Al180–F248": [3.28, 3.06, 2.67, 2.23, 2.04, 1.79, 1.76], "O246–H249": [4.0, 3.51, 2.81, 2.1, 1.28, 0.98, 0.97], "F248–H249": [0.95, 0.95, 0.95, 0.97, 1.1, 1.82, 2.24]}}, "r²SCAN": {"distance_along_it_angstrom": [0.0, 0.89, 1.69, 2.69, 3.66, 4.41, 5.1], "uncorrected_energy_eV": [0.0, 0.12, 0.35, 0.68, 1.1, 0.43, 0.27], "lengths_angstrom": {"Al171–O246": [1.95, 1.95, 1.95, 1.96, 2.09, 2.26, 2.5], "Al171–F248": [3.89, 3.55, 3.29, 2.95, 2.83, 2.89, 2.95], "Al180–F248": [3.24, 2.95, 2.69, 2.21, 2.07, 1.8, 1.77], "O246–H249": [3.98, 3.46, 2.83, 2.18, 1.3, 0.98, 0.97], "F248–H249": [0.96, 0.95, 0.96, 0.98, 1.1, 1.89, 2.26]}}}, "hydrogen's_vibrations_in_r²SCAN": {"moving_atoms_with_all_others_held": ["H249"], "harmonic_modes_per_cm": {"start": [515, 545, 3163], "top": [382, 1088, 1661], "end": [445, 1015, 3426]}, "note": "The top's unstable mode needs atoms that are held here, so it isn't among these, and the top's zero-point term keeps a mode too many.", "zero_point_energy_to_add_eV": {"barrier": {"H": -0.068, "D": -0.048}, "reverse_barrier": {"H": -0.109, "D": -0.077}, "reaction_energy": {"H": 0.041, "D": 0.029}}}, "rates": {"about": "Estimates as (kT/h) exp(−barrier/kT), with any zero-point term above, and with no entropy or tunnelling. They are for atoms that already lie as at that end, so the supply of a reactant isn't in them. A barrier under 0.15 eV has none, nor has a path with no top between its ends, or an end that is held or that lies over a dip. The isotope ratio is from the harmonic partition functions of the modes above. An error of 0.1 eV is a factor of 18 at 125 °C, and of 6 at 400 °C.", "forward at 125 °C": {"log10_per_second": {"HSE06": -0.4, "HISS": -0.9, "r²SCAN": -0.1, "r²SCAN+rVV10": 0.0, "RPBE": -1.3}, "spread_in_decades": 1.3, "rate_over_that_with_D_for_every_moving_H": 1.9}, "forward at 400 °C": {"log10_per_second": {"HSE06": 5.3, "HISS": 5.0, "r²SCAN": 5.4, "r²SCAN+rVV10": 5.5, "RPBE": 4.7}, "spread_in_decades": 0.8, "rate_over_that_with_D_for_every_moving_H": 1.4}, "reverse at 125 °C": {"log10_per_second": {"HSE06": 4.2, "HISS": 3.5, "r²SCAN": 3.8, "r²SCAN+rVV10": 3.8, "RPBE": 3.8}, "spread_in_decades": 0.7, "rate_over_that_with_D_for_every_moving_H": 2.5}, "reverse at 400 °C": {"log10_per_second": {"HSE06": 8.0, "HISS": 7.6, "r²SCAN": 7.7, "r²SCAN+rVV10": 7.7, "RPBE": 7.7}, "spread_in_decades": 0.4, "rate_over_that_with_D_for_every_moving_H": 1.6}}, "electrons_in_HSE06": {"gap of In₀.₅Ga₀.₅As, eV": 0.52, "start": {"iao_charges": {"F248": -0.45, "H249": 0.44, "Al171": 1.11, "O246": -0.92}}, "top": {"iao_charges": {"F248": -0.47, "H249": 0.41, "Al171": 1.1, "O246": -0.86}}, "end": {"iao_charges": {"F248": -0.61, "H249": 0.39, "Al171": 1.09, "O246": -0.75}}}, "ends_in_HSE06": {"start": [{"atom": "F248", "bonds_angstrom": {"H249": 0.948}}, {"atom": "H249", "bonds_angstrom": {"F248": 0.948}}, {"atom": "Al171", "bonds_angstrom": {"O145": 1.799, "O151": 1.912, "O246": 1.943, "O191": 1.959, "As103": 2.437}}, {"atom": "O246", "bonds_angstrom": {"Al180": 1.762, "Al114": 1.772, "Al171": 1.943}, "bond_angles_degrees": [94.8, 95.0, 136.6]}], "end": [{"atom": "F248", "bonds_angstrom": {"Al180": 1.761}}, {"atom": "H249", "bonds_angstrom": {"O246": 0.972}}, {"atom": "Al171", "bonds_angstrom": {"O145": 1.747, "O151": 1.853, "O191": 1.897, "As103": 2.436}, "bond_angles_degrees": [99.9, 100.7, 103.1, 111.4, 113.6, 124.0]}, {"atom": "O246", "bonds_angstrom": {"H249": 0.972, "Al114": 1.829, "Al180": 1.902}, "bond_angles_degrees": [105.3, 113.1, 139.5]}]}, "near_atoms_in_HSE06_angstrom": {"start": {"H249": [-2.29, 1.7, -0.38], "F248": [-2.56, 0.8, -0.27], "O246": [1.02, -0.17, 0.84], "Al180": [-0.38, -0.33, 1.9], "Al171": [1.06, 1.77, 0.91], "As103": [0.69, 1.88, -1.49], "In95": [-0.39, -0.37, -2.4], "O151": [-0.4, 1.44, 2.11], "Al114": [2.78, -0.36, 0.99], "O128": [-2.01, -0.99, 1.65], "As98": [-1.29, -2.6, -1.23], "O191": [2.92, 1.41, 1.41], "O154": [0.4, -0.95, 3.43], "Al135": [-2.83, -2.13, 0.47], "O148": [0.24, -3.3, 1.73], "As100": [-1.21, 3.52, -1.18], "O145": [1.08, 3.55, 1.19], "O132": [2.89, -1.11, 2.62], "O170": [-3.2, 1.44, 2.46], "Al200": [-3.7, -0.24, 2.05], "Al157": [2.07, -0.18, 3.94], "O153": [-4.43, -1.42, 0.78], "Ga92": [-3.07, 2.81, -2.79], "H105": [-4.93, 1.69, -0.07], "Al117": [-0.2, 4.75, 1.68], "Al210": [3.99, 2.17, 2.68], "Al225": [2.49, 4.59, 1.52], "As99": [-5.2, 1.95, -1.53]}, "top, those over 0.1 Å from the start": {"H249": [0.0, 0.0, 0.0], "F248": [-1.07, 0.25, 0.02], "Al180": [-0.5, -0.29, 1.91], "As103": [0.81, 1.89, -1.51], "In95": [-0.33, -0.4, -2.57], "O151": [-0.33, 1.47, 2.2], "O128": [-2.1, -1.07, 1.82], "Al200": [-3.76, -0.28, 2.14], "Ga92": [-2.99, 2.79, -2.71], "H105": [-4.78, 1.6, -0.05], "As99": [-5.1, 1.9, -1.5]}, "end, those over 0.1 Å from the start": {"H249": [0.84, -0.49, -0.21], "F248": [-1.23, 0.29, 0.17], "O246": [1.09, -0.51, 0.73], "Al180": [-0.54, -0.28, 1.69], "Al171": [1.08, 1.93, 0.93], "As103": [0.78, 1.82, -1.48], "O151": [-0.22, 1.46, 2.17], "Al114": [2.89, -0.36, 1.0], "O128": [-2.1, -1.16, 1.89], "O154": [0.38, -0.89, 3.29], "As100": [-1.16, 3.46, -1.12], "O145": [1.11, 3.67, 1.15], "Al200": [-3.72, -0.28, 2.15], "Ga92": [-3.01, 2.77, -2.69], "H105": [-4.79, 1.58, -0.04], "Al225": [2.51, 4.69, 1.53], "As99": [-5.11, 1.89, -1.48]}}, "run_times": ["r²SCAN relaxation in our DFT code (247 atoms): 162 s on 16 vCPUs (AMD EPYC).", "r²SCAN single point with a search for lower states in our DFT code, 4 runs (247 to 249 atoms): 108 to 384 s each on 32 vCPUs (AMD EPYC, Intel Xeon).", "sketches of the reaction's routes from a model of springs: 3 s on 2 vCPUs (Intel Xeon).", "searches for saddles and their ends with a learned potential, and not DFT (249 atoms): 13 s on one shared H100.", "r²SCAN single point in our DFT code, 2 runs (249 atoms): 100 to 116 s each on 16 vCPUs (AMD EPYC, Intel Xeon).", "r²SCAN relaxation of a reaction's end in our DFT code, 4 runs (249 atoms): 187 to 603 s each on 16 vCPUs (AMD EPYC, Intel Xeon).", "search of the reaction's routes with the learned potential PET-MAD (249 atoms): 1,121 s on 16 vCPUs (AMD EPYC).", "r²SCAN elastic band in our DFT code (249 atoms): 724 s on 32 vCPUs (AMD EPYC).", "HSE06 relaxation in our DFT code (247 atoms): 280 s on 32 vCPUs (AMD EPYC).", "HSE06 single point with a search for lower states in our DFT code (247 atoms): 54 s on one H200.", "HSE06 relaxation of a reaction's end in our DFT code, 2 runs (249 atoms): 21 to 27 s each on one H100.", "HSE06 elastic band in our DFT code (249 atoms): 124 s on one H100.", "HSE06 single point with a search for lower states in our DFT code, 3 runs (249 atoms): 56 to 70 s each on one H100.", "HISS single point with a search for lower states in our DFT code, 3 runs (249 atoms): 72 to 105 s each on one H100.", "HISS single point with a search for lower states in our DFT code (247 atoms): 81 s on one H200.", "RPBE single point with a search for lower states in our DFT code, 4 runs (247 to 249 atoms): 78 to 192 s each on 32 vCPUs (AMD EPYC, Intel Xeon).", "r²SCAN+rVV10 single point with a search for lower states in our DFT code, 4 runs (247 to 249 atoms): 88 to 122 s each on 32 vCPUs (AMD EPYC).", "r²SCAN displacements of hydrogen in our DFT code, 3 runs (249 atoms): 290 to 865 s each on 16 vCPUs (AMD EPYC, Intel Xeon)."]}